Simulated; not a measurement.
{"property": "core-level binding energies and their shifts (XPS)", "surface": "amorphous InGaZnO₄ with 6.9 OH per nm²", "species": "ClF3 (chlorine trifluoride), adsorbed whole. Its Cl is near enough to the surface's O for a long or partial bond. It accepts 1 hydrogen bond.", "structure_from": "r²SCAN+rVV10 in our DFT code relaxed it, after a search with a learned potential. It's the lowest structure found in which the adsorbate stays whole, but the search also met a lower product of a reaction. In that functional it lies at -1.28 eV from the clean slab and the free adsorbate.", "series": ["Core levels after adsorption of fluorinating gases on amorphous InGaZnO₄ with 6.9 OH per nm², changing the gas", "Core levels after adsorption of the compounds MF3 on amorphous InGaZnO₄ with 6.9 OH per nm², changing the central atom M", "Core levels after adsorption of ClF3 on hydroxylated amorphous oxides, changing the oxide"], "slab": "The slab was cut from a glass that the learned potential PET-MAD-S 1.6 quenched from the melt, and that r²SCAN+rVV10 relaxed to zero stress. Its lower part is held, and carries three split water molecules. That potential placed the water, and annealed the slab, and r²SCAN+rVV10 then chose among several forms. Here its cell has 55 O, 12 Zn, 12 In, 12 Ga, 14 H, Cl and 3 F in all, on 1.16 nm², which makes 0.86 of the added species per nm². This is one patch of 1.2 nm² of one glass, whose sites differ from each other and from other patches'. The clean face is metastable, as a rearranged form of a slab of 105 atoms lies about 0.4 eV lower in r²SCAN+rVV10.", "definition": "A binding energy is the energy that takes one electron out of that atom's core shell, with the other electrons relaxed and the nuclei held, as in the main line of an X-ray photoelectron spectrum (XPS). It counts from the clean face's vacuum level, with the substrate's own lines held where they are on the clean face, as spectra are aligned in practice. A measured spectrum counts from the sample's Fermi level, and so lies several eV lower, so it's the distances between the lines here, the substrate's included, that compare with one. A shift is this line less the other, so that a positive one is a higher binding energy. Its initial-state part is the change in the depth of the shell's Kohn–Sham level without a hole, and its final-state part is the rest, which is negative where the hole is better screened. Satellites, multiplets and vibrations are left out.", "method": "Plane-wave PAW DFT in VASP 6.6.1, in r²SCAN, HSE06 and PBEsol, all on that one structure, with a cutoff of 450 eV, real-space projectors, Gaussian smearing of 0.05 eV, the Γ point, and the Coulomb kernel cut off across the vacuum. The PAW files are O, Zn, In_d, Ga_d, H, Cl_GW and F. Each energy is the difference of two self-consistent total energies, with and without the hole (ΔSCF). The hole is spherical and has no spin, and the rest of the core is frozen. The runs have no spin. The electron leaves the slab. Our own classical correction turns the thin slab, with a hole in every cell, into a thick solid with one hole. It treats the hole as a charge in a layered dielectric (after Komsa and Pasquarello, Phys. Rev. Lett. 110, 095505, 2013), whose permittivity is the slab's own answer to a field in r²SCAN. With a hole the bands' fillings are held, with few or no empty bands, so VASP's warnings of too few bands and of their order are expected. The energy is minimised until a step gains under 3 meV, or for at most 16 steps (twice, if those still gain over 30), in PBEsol from the ground state's orbitals, and then in each other functional from the last one's. That aims at the state which grows out of the ground state, though where the hole pulls an empty level down, electrons can drift into it. Charges are Bader's, from critic2, and count the hole's own. They're only a rough guide to a shift, since a hole makes its atom's basin swell, and the border between two atoms of one element moves easily. So a species' gain of Bader electrons overstates what the hole draws from the slab, most of all where its atom is bonded to the surface. A bond here is a distance within about 0.4 Å of the sum of two covalent radii.", "scale": "The calculation gives only differences, so each functional is made to match one measured line of each element, which no shift depends on: Cl 2p3/2 at 207.39 eV in HCl gas (as given by Beach, 1985); F 1s at 694.31 eV in HF gas (as given by Beach, 1985); Ga 2p3/2 at 1116.4 eV from the Fermi level in gallium (as given by the X-Ray Data Booklet), with HSE06 made to match r²SCAN on GaMe3 gas instead; In 3d5/2 at 443.9 eV from the Fermi level in indium (as given by the X-Ray Data Booklet), with HSE06 made to match r²SCAN on InMe3 gas instead; O 1s at 539.9 eV in H2O gas (as given by Ozaki et al., 2016); Zn 2p3/2 at 1021.8 eV from the Fermi level in zinc (as given by the X-Ray Data Booklet), with HSE06 made to match r²SCAN on ZnMe2 gas instead. ", "known_errors": "Our lab check was on OH, water and small molecules on oxides, half of them on TiO₂. r²SCAN missed 14 measured shifts between two lines of one element in one sample by 0.30 eV on average, or 11% of their mean size (HSE06 by 0.31 eV and PBEsol by 0.29 eV), and by 1.1 at most, and had the right sign in 14 of the 14 of 0.2 eV or more. It missed 4 distances between lines of unlike elements by 0.34 eV on average, or 0.16% (HSE06 by 0.26 eV and PBEsol by 0.53 eV), and by 0.5 at most. That met our own marks. It had no case like this one, with such a species on this sort of substrate, so these values' errors may be larger. The scale of Ga, In and Zn is set in a metallic crystal, and carries over to other materials less well. On such scales r²SCAN's binding energies of gases were off from measurements by -0.1 to +0.1 eV for Sn, -1.2 to -0.3 eV for Ti, -1.1 to -0.3 eV for Cr, +0.3 to +0.4 eV for Fe and +0.2 to +0.9 eV for Co (at most 0.3%), and no other element was tested. A distance between such a line and another element's has that error too, and shifts between like compounds should be surer. On the molecules by which we chose the PAW files, r²SCAN's shifts differed on average from those of all-electron PySCF, whose whole core relaxes, by 0.09 eV for Cl (3%; 7 molecules; 0.03 eV in the final-state part alone), 0.03 eV for F (3%; 8 molecules; 0.01 eV in the final-state part alone), 0.04 eV for Ga (2%; 4 molecules; 0.29 eV in the final-state part alone), 0.04 eV for In (2%; 3 molecules; 0.08 eV in the final-state part alone), 0.03 eV for O (2%; 8 molecules; 0.05 eV in the final-state part alone) and 0.14 eV for Zn (6%; 3 molecules; 0.29 eV in the final-state part alone). In tests on a few insulators and semiconductors, a line moved by 0.03 eV on average and 0.16 at most with the holes twice as far apart, at the same coverage (21 holes, in PBEsol); by 0.03 eV on average and 0.10 at most with a thicker slab (9 holes, in PBEsol); by 0.01 eV on average and 0.08 at most with a finer k-mesh (15 holes, in PBEsol); by 0.03 eV on average and 0.13 at most with a cutoff of 600 eV and exact projectors (9 holes, in r²SCAN). Between our thin slabs of one compound, the distance of the substrate's own lines from each other varies by up to about 0.4 eV (0.7 in SrTiO₃). No shift of a surface species from a free molecule was checked against measurements, and such a one also has the error of the face's vacuum level. The lines are for this coverage, and include the field of the species in the other cells. In three PBEsol tests outside metals, a quarter of the coverage moved a line by 0.14 to 0.37 eV, or 14 to 27% of the species' change to the vacuum level. A line also depends on its structure: bonds 0.02 Å shorter moved one molecule's Hf 4f by 0.22 eV.", "substrate": {"about": "Its own lines are of a hole on one atom near the clean slab's middle, which is only 5 Å under its outermost atoms, moved by their initial-state shifts to the mean of that element's atoms there.", "binding_energy_eV": {"In 3d5/2": {"r²SCAN": 448.97, "HSE06": 449.05, "PBEsol": 448.82}, "Ga 2p3/2": {"r²SCAN": 1121.72, "HSE06": 1121.84, "PBEsol": 1121.49}, "Zn 2p3/2": {"r²SCAN": 1025.85, "HSE06": 1025.97, "PBEsol": 1025.75}, "O 1s": {"r²SCAN": 534.55, "HSE06": 534.54, "PBEsol": 534.64}}, "standard_deviation_of_those_atoms'_levels_in_r²SCAN_eV": {"In": 0.35, "Ga": 0.36, "Zn": 0.21, "O": 0.43}, "electronic_permittivity_in_the_slab's_middle_in_r²SCAN": 4.0, "change_of_the_vacuum_level_from_the_clean_face's_in_r²SCAN_eV": -0.14}, "lines": [{"line": "Cl 2p3/2", "atom": "Cl1", "which_is": "Cl in ClF3 (which has no bond to the surface), bonded to 3 F", "atoms_like_it_with_itself": 1, "bond_lengths_ang": {"F": [1.69, 1.75, 1.88]}, "height_over_the_clean_face's_outermost_heavy_atom_ang": 0.3, "binding_energy_eV": {"r²SCAN": null, "HSE06": null, "PBEsol": null}}, {"line": "F 1s", "atom": "F2", "which_is": "F in ClF3 (which has no bond to the surface), bonded to Cl", "atoms_like_it_with_itself": 1, "bond_lengths_ang": {"Cl": [1.88]}, "height_over_the_clean_face's_outermost_heavy_atom_ang": -0.2, "rerun": "So r²SCAN and HSE06 were run again from r²SCAN's own ground state, which stops sooner, with less of that transfer, and those are the values here. Where a transfer is real, the first value may be the better one. PBEsol's correction for the images takes the new dipole too. At first r²SCAN gave 689.62 eV.", "doubt": "Its energy was slow to settle, probably as electrons drifted into a level that the hole pulls down. So every functional's value may include some or all of that transfer, and a measured line may be split, or lie higher. ", "binding_energy_eV": {"r²SCAN": 689.89, "HSE06": 689.84, "PBEsol": 689.82}, "shifts": [{"from": "free ClF3's F bonded to Cl (the one at 692.35 eV in r²SCAN, 1.71 Å from its heavy neighbour)", "eV": {"r²SCAN": -2.47, "HSE06": -2.39, "PBEsol": -2.62}, "initial-state_part_in_r²SCAN_eV": -0.54, "final-state_part_in_r²SCAN_eV": -1.93}], "in_r²SCAN": {"bader_charge_without_and_with_the_hole_e": [-0.57, 0.01], "species'_gain_of_bader_electrons_with_the_hole": 0.25, "correction_for_the_hole's_images_already_included_eV": 2.79}}, {"line": "F 1s", "atom": "F3", "which_is": "F in ClF3 (which has no bond to the surface), bonded to Cl", "atoms_like_it_with_itself": 2, "bond_lengths_ang": {"Cl": [1.75]}, "hydrogen_bonds": ["accepted from O, 2.02 Å from the H"], "height_over_the_clean_face's_outermost_heavy_atom_ang": 0.7, "rerun": "So r²SCAN and HSE06 were run again from r²SCAN's own ground state, which stops sooner, with less of that transfer, and those are the values here. Where a transfer is real, the first value may be the better one. PBEsol's correction for the images takes the new dipole too. At first r²SCAN gave 690.08 eV.", "doubt": "Its energy was slow to settle, probably as electrons drifted into a level that the hole pulls down. So every functional's value may include some or all of that transfer, and a measured line may be split, or lie higher. The hole draws much of an electron from the slab, although its species has no bond to the surface. That state may be weak in a spectrum, whose main line would then lie higher.", "binding_energy_eV": {"r²SCAN": 690.51, "HSE06": 690.56, "PBEsol": 690.4}, "shifts": [{"from": "free ClF3's F bonded to Cl (the mean of 2 such atoms, at 693.56 eV in r²SCAN, which lie from 692.36 to 694.77)", "eV": {"HSE06": -2.99, "PBEsol": -3.14}, "initial-state_part_in_r²SCAN_eV": -0.87, "final-state_part_in_r²SCAN_eV": -2.18}], "in_r²SCAN": {"bader_charge_without_and_with_the_hole_e": [-0.47, 0.07], "species'_gain_of_bader_electrons_with_the_hole": 0.43, "range_of_the_like_atoms'_initial-state_shifts_from_this_one_eV": [0.0, 0.33], "correction_for_the_hole's_images_already_included_eV": 2.78}}], "agreement_of_the_functionals": {"shifts_whose_sign_they_agree_on": 2, "shifts_whose_sign_they_disagree_on": 0, "their_mean_span": "0.19 eV, or 7% of the shifts' mean size"}, "structure": {"about": "In Å, with z along the outward normal. The atoms with lines are numbered, and the rest of the species and the slab's nearest atoms follow.", "cell_ang": [[10.829, 0.0, 0.0], [0.318, 10.751, 0.0], [0.0, 0.0, 23.0]], "atoms": ["Cl1 0.00 0.00 0.00", "F2 1.69 -0.66 -0.52", "F3 -1.56 0.65 0.43", "F -0.52 -1.57 0.33", "H -2.65 -0.43 -0.89", "O 0.75 1.92 -0.35", "Ga 2.03 -0.91 -2.72", "O 2.79 0.77 -2.54", "H 0.12 2.68 -0.36", "O 0.20 -1.29 -2.84", "O 3.40 -2.14 -2.35", "O -2.81 -1.08 -1.58", "Ga 2.17 2.15 -1.51", "H 4.79 0.04 0.12"]}, "run_times": ["the ground state of a slab in VASP, in PBEsol and then r²SCAN and then HSE06, with its answer to a field (109 atoms): 1,170 s on 16 vCPUs (AMD EPYC).", "a core hole of a slab in VASP, in PBEsol and then r²SCAN and then HSE06, 3 runs (109 atoms): 1,436 to 2,103 s each on 16 vCPUs (AMD EPYC, Intel Xeon).", "a core hole of a slab in VASP, in r²SCAN and then HSE06, 2 runs (109 atoms): 1,037 to 2,129 s each on 16 vCPUs (AMD EPYC)."]}